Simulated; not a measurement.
{"material": "amorphous SiO₂/largely crystalline HfO₂ with an oxide layer of 75% Gd and 25% B", "family": "dipole layers between amorphous silica and largely crystalline hafnia", "design": {"dopant": "B", "codopant": "Gd", "share": 75}, "added_cations_1e14_per_cm2": {"B": 1.81, "Gd": 5.44}, "method": "Learned potentials made this structure. NEP89 quenched the two films, and PET-MAD relaxed them, and then, with every mass set to 25 u, melted the middle of the stack at 5000 K, held it at 3200 K for 4.5 ps, cooled it to 1400 K in 9 ps and then to 100 K, and relaxed it. r²SCAN in VASP at 420 eV (PAW, Γ point, dipole correction) then relaxed it for up to 12 steps, towards 0.12 eV/Å. Atoms tagged 0 stayed where the potentials put them, and those tagged 2 moved as one body. A threshold shift is the vacuum step of a blank, which is the same stack with a layer of HfO₂, less this stack's. The learned potential is poor for open 4f shells, so it melted Y in place of Gd, and only the DFT relaxation tells the two apart. There Gd is trivalent, with its 4f electrons held in the core, so their levels are left out of the gap. Our DFT code has no PAW file of Eu, Gd or Yb with 4f in the core, so VASP calculated these cells. The undoped ones are our DFT code's.", "check_against_measurements": "This method missed its check: for six elements, differences between mean shifts were 0.32 V off, where 0.25 was allowed and predicting no change gives 0.44. That supports a large change's direction, and not its size. The other quantities are unchecked. No measured shift was compared for B. Measured with Gd alone, in other stacks: about −0.35 V from a cap of unknown dose, though +0.11 V without the gate's silicon overlayer (Caraveo-Frescas et al., Applied Physics Letters, 2012).", "limits": "There is no silicon channel, gate metal or fixed charge, and the layer was put at the interface by hand. The potentials have no explicit long-range electrostatics. PET-MAD's energies favour large dipoles more than r²SCAN's do, so it probably exaggerates differences between layers. The slab's free faces can set its gap. The melt's height is fixed by an assumed volume for each oxide, which the added thickness mostly repeats.", "note": "This is one small glass. Its step scatters from glass to glass by 0.6 to 1.2 V, depending on the layer, so only the mean of many is a prediction. A state's shares are of its weight inside VASP's PAW spheres, and another division would give other shares.", "zero_of_the_shifts": "The blank only adds HfO₂ to HfO₂, which should shift nothing, yet its vacuum step lies 0.26 ± 0.05 V from that of the stack with no layer, for an unknown cause. So the zero of these shifts is unsure by about that much, and those from the blank were mostly more negative than the measured ones.", "threshold_shift_of_all_cells_V": {"mean": -0.361, "standard_error": 0.087, "cells": 128, "mean_from_the_stack_with_no_layer": -0.096}, "r2SCAN": {"vacuum_step_hafnia_less_silica_eV": -2.798, "slab_gap_eV": 3.137, "highest_filled_state_shares": {"O": 0.94, "Si": 0.01, "Hf": 0.0, "Gd": 0.06, "B": 0.0}, "lowest_empty_state_shares": {"O": 0.14, "Si": 0.0, "Hf": 0.85, "Gd": 0.0, "B": 0.0}, "threshold_shift_V": 1.771, "largest_force_left_eV_per_angstrom": 0.161, "dopants": {"B": {"effective_coordination_number": 2.95, "oxygen_bond_angstrom": 1.381, "share_of_its_oxygens_on_Si": 0.0, "share_of_its_oxygens_on_Hf": 0.67}, "Gd": {"effective_coordination_number": 5.28, "oxygen_bond_angstrom": 2.283, "share_of_its_oxygens_on_Si": 0.38, "share_of_its_oxygens_on_Hf": 0.58}}, "Si_O_Si_bridges": 43, "oxygens_on_one_Si": 10, "O_O_bonds": 0}, "structure_from_the_learned_potentials": {"cell_angstrom": [10.5, 10.5, 29.0], "elements": "O Si O Si O O O O O O Si O Si O O O O Si O Si O O O Si O O Si O O O O Si Si Si O O Si O Si O O O O O O O Si Si Si O Si O Si Si O Si O O O O Si O Si Si O O O O O O Si O O Hf O O O O O O O Hf O O Hf O O Hf Hf Hf Hf O O O O O Hf O O O O O Hf O Hf Hf Hf O Hf O Hf Hf O O O Hf O Hf Hf O O O O Hf O O O O O O Hf O O Hf O O Hf O O Hf Hf O O O O Gd O O O B O Gd O O O B Gd Gd O Gd O O O Gd", "tags": "10001100010110110101101110011001111100011100111000100111100001000000010011211212221112221112221121211221212112211211211221221222211222112112221111111111111111111111", "positions_angstrom": [[1.266, 3.564, 10.009], [8.499, 0.38, 6.365], [6.005, 5.307, 7.957], [9.253, 5.872, 6.9], [7.918, 3.75, 12.342], [7.091, 3.753, 9.706], [2.183, 1.842, 8.146], [8.112, 10.235, 7.808], [0.698, 2.908, 6.226], [6.051, 9.023, 9.125], [9.8, 2.844, 7.073], [8.857, 5.408, 10.602], [1.008, 2.107, 9.288], [5.594, 0.103, 7.339], [1.272, 6.132, 10.284], [8.92, 1.308, 11.231], [1.512, 9.627, 7.814], [6.494, 8.473, 10.562], [10.091, 1.973, 8.409], [8.912, 6.85, 9.798], [4.504, 3.827, 9.868], [7.318, 10.379, 5.353], [6.776, 0.972, 9.695], [4.58, 4.24, 11.46], [5.169, 8.096, 11.374], [7.854, 5.862, 6.068], [1.434, 7.113, 6.051], [10.373, 10.155, 12.539], [2.34, 8.386, 9.83], [1.994, 0.681, 5.785], [9.397, 4.352, 7.439], [0.407, 8.894, 13.346], [10.397, 1.118, 11.858], [1.519, 4.777, 11.068], [9.608, 7.999, 13.937], [5.943, 5.162, 11.532], [5.011, 2.874, 6.15], [5.503, 6.865, 5.85], [4.252, 7.87, 5.858], [7.407, 7.217, 10.208], [1.286, 8.03, 12.268], [0.932, 1.097, 10.559], [9.069, 6.907, 8.164], [4.816, 9.271, 5.142], [10.039, 7.917, 10.32], [5.165, 6.299, 16.247], [7.468, 4.567, 11.062], [2.5, 8.381, 8.206], [2.096, 2.129, 6.541], [8.59, 2.023, 6.343], [1.121, 7.685, 10.682], [5.71, 4.23, 5.569], [5.738, 3.947, 8.834], [8.182, 7.435, 14.51], [4.482, 3.17, 12.677], [7.432, 0.671, 11.175], [8.149, 5.817, 14.784], [1.685, 7.072, 7.67], [0.053, 6.23, 5.932], [9.991, 10.393, 6.059], [1.025, 9.971, 6.284], [6.501, 1.146, 12.343], [6.66, 10.376, 8.521], [6.28, 5.552, 6.356], [3.852, 8.416, 7.325], [5.303, 1.534, 5.268], [3.381, 3.003, 6.116], [5.571, 2.79, 7.695], [1.128, 8.597, 5.456], [0.311, 2.228, 12.96], [5.718, 0.02, 5.716], [2.946, 6.941, 5.365], [4.746, 5.116, 20.201], [3.124, 6.364, 15.876], [6.475, 9.195, 22.038], [10.112, 3.86, 18.339], [1.298, 7.462, 19.521], [6.472, 3.948, 22.04], [7.799, 2.669, 19.591], [8.225, 3.622, 23.85], [8.225, 8.874, 23.851], [4.723, 5.063, 22.333], [9.961, 3.577, 15.727], [3.6, 6.919, 14.064], [10.369, 2.891, 19.993], [9.974, 9.196, 22.035], [1.231, 1.18, 23.798], [8.223, 10.311, 22.325], [0.687, 4.828, 16.743], [3.365, 1.499, 19.635], [7.0, 6.19, 16.725], [9.977, 1.222, 21.844], [4.725, 1.18, 23.797], [2.971, 3.95, 22.04], [7.106, 4.306, 17.503], [2.448, 5.452, 17.836], [4.725, 10.31, 22.326], [0.425, 9.657, 17.984], [1.222, 3.62, 23.858], [9.91, 6.337, 17.635], [4.385, 9.83, 13.877], [6.474, 6.473, 21.848], [2.973, 7.726, 23.43], [0.976, 6.468, 15.626], [2.973, 2.473, 23.425], [6.558, 4.384, 19.445], [9.974, 2.476, 23.426], [1.74, 2.586, 19.79], [2.468, 8.962, 18.725], [1.22, 8.873, 23.852], [1.224, 5.061, 22.332], [10.052, 6.343, 19.615], [3.042, 0.356, 18.043], [2.976, 1.226, 21.838], [7.607, 9.97, 20.112], [2.95, 6.06, 19.657], [4.72, 3.62, 23.854], [6.902, 8.013, 20.105], [4.956, 8.099, 13.304], [9.977, 3.945, 22.039], [8.217, 1.183, 23.795], [2.38, 4.454, 15.468], [1.23, 6.433, 23.802], [1.223, 10.312, 22.325], [6.633, 6.621, 18.682], [2.978, 6.476, 21.846], [2.972, 9.201, 22.043], [9.974, 6.472, 21.848], [8.226, 6.432, 23.803], [1.054, 5.031, 20.29], [6.54, 1.083, 19.624], [6.472, 1.223, 21.839], [4.725, 8.87, 23.851], [6.475, 7.724, 23.43], [1.279, 10.356, 20.05], [8.304, 5.099, 20.255], [9.974, 7.728, 23.427], [3.931, 7.778, 19.381], [4.763, 0.035, 20.224], [6.472, 2.475, 23.423], [8.226, 5.062, 22.33], [4.724, 6.43, 23.807], [3.118, 1.652, 14.617], [10.022, 1.17, 18.913], [1.145, 9.321, 14.717], [3.105, 10.316, 15.638], [7.004, 0.86, 17.678], [6.868, 7.923, 13.767], [7.499, 9.532, 11.27], [0.339, 0.076, 18.997], [3.065, 4.856, 11.659], [5.316, 1.492, 13.967], [5.071, 2.578, 19.352], [5.229, 0.461, 16.099], [7.038, 1.907, 15.585], [6.377, 1.04, 16.441], [9.494, 4.099, 13.603], [8.544, 2.59, 17.205], [0.736, 4.72, 12.477], [10.482, 8.185, 16.37], [2.618, 8.258, 16.844], [8.729, 7.768, 19.986], [8.132, 7.924, 16.101], [2.361, 3.32, 13.616]]}, "structure_after_r2SCAN": {"cell_angstrom": [10.5, 10.5, 29.0], "elements": "O Si O Si O O O O O O Si O Si O O O O Si O Si O O O Si O O Si O O O O Si Si Si O O Si O Si O O O O O O O Si Si Si O Si O Si Si O Si O O O O Si O Si Si O O O O O O Si O O Hf O O O O O O O Hf O O Hf O O Hf Hf Hf Hf O O O O O Hf O O O O O Hf O Hf Hf Hf O Hf O Hf Hf O O O Hf O Hf Hf O O O O Hf O O O O O O Hf O O Hf O O Hf O O Hf Hf O O O O Gd O O O B O Gd O O O B Gd Gd O Gd O O O Gd", "tags": "10001100010110110101101110011001111100011100111000100111100001000000010011211212221112221112221121211221212112211211211221221222211222112112221111111111111111111111", "positions_angstrom": [[1.279, 3.396, 10.119], [8.499, 0.38, 6.365], [6.005, 5.307, 7.957], [9.253, 5.872, 6.9], [7.991, 3.604, 12.29], [7.098, 3.711, 9.687], [2.183, 1.842, 8.146], [8.112, 10.235, 7.808], [0.698, 2.908, 6.226], [6.076, 8.993, 9.106], [9.8, 2.844, 7.073], [8.921, 5.309, 10.574], [1.015, 2.009, 9.282], [5.594, 0.103, 7.339], [1.468, 5.959, 10.299], [9.117, 1.056, 11.207], [1.512, 9.627, 7.814], [6.553, 8.376, 10.496], [10.091, 1.973, 8.409], [8.983, 6.759, 9.793], [4.52, 3.844, 9.888], [7.318, 10.379, 5.353], [6.834, 0.906, 9.756], [4.67, 4.139, 11.497], [5.293, 7.994, 11.408], [7.854, 5.862, 6.068], [1.434, 7.113, 6.051], [10.636, 9.892, 12.553], [2.404, 8.315, 9.824], [1.994, 0.681, 5.785], [9.397, 4.352, 7.439], [0.773, 8.672, 13.374], [10.6, 0.822, 11.791], [1.589, 4.618, 11.14], [10.052, 7.734, 14.05], [6.025, 5.078, 11.586], [5.011, 2.874, 6.15], [5.503, 6.865, 5.85], [4.252, 7.87, 5.858], [7.465, 7.12, 10.169], [1.555, 7.792, 12.259], [1.046, 0.868, 10.446], [9.069, 6.907, 8.164], [4.816, 9.271, 5.142], [10.172, 7.73, 10.367], [5.768, 5.826, 16.331], [7.54, 4.476, 11.048], [2.5, 8.381, 8.206], [2.096, 2.129, 6.541], [8.59, 2.023, 6.343], [1.269, 7.509, 10.678], [5.71, 4.23, 5.569], [5.738, 3.947, 8.834], [8.637, 7.099, 14.564], [4.658, 2.988, 12.64], [7.59, 0.528, 11.167], [8.636, 5.471, 14.838], [1.685, 7.072, 7.67], [0.053, 6.23, 5.932], [9.991, 10.393, 6.059], [1.025, 9.971, 6.284], [6.813, 1.024, 12.429], [6.66, 10.376, 8.521], [6.28, 5.552, 6.356], [3.852, 8.416, 7.325], [5.303, 1.534, 5.268], [3.381, 3.003, 6.116], [5.571, 2.79, 7.695], [1.128, 8.597, 5.456], [0.538, 1.929, 12.888], [5.718, 0.02, 5.716], [2.946, 6.941, 5.365], [5.519, 4.668, 20.188], [3.764, 6.033, 15.892], [7.286, 8.74, 22.008], [10.926, 3.428, 18.286], [2.062, 7.014, 19.539], [7.283, 3.493, 22.009], [8.588, 2.203, 19.576], [9.036, 3.167, 23.82], [9.036, 8.419, 23.821], [5.534, 4.608, 22.303], [10.65, 3.25, 15.646], [4.209, 6.728, 14.136], [11.151, 2.499, 19.963], [10.784, 8.741, 22.005], [2.042, 0.725, 23.768], [9.034, 9.856, 22.295], [1.348, 4.489, 16.69], [4.149, 1.064, 19.659], [7.603, 5.745, 16.768], [10.788, 0.767, 21.814], [5.536, 0.725, 23.767], [3.782, 3.494, 22.01], [7.846, 3.875, 17.54], [3.115, 5.079, 17.828], [5.536, 9.855, 22.296], [1.177, 9.229, 18.006], [2.033, 3.165, 23.828], [10.549, 5.94, 17.664], [5.025, 9.639, 14.062], [7.285, 6.018, 21.818], [3.784, 7.271, 23.399], [1.634, 6.186, 15.672], [3.784, 2.018, 23.395], [7.345, 3.925, 19.474], [10.785, 2.021, 23.396], [2.519, 2.132, 19.837], [3.201, 8.512, 18.717], [2.03, 8.418, 23.822], [2.035, 4.606, 22.302], [10.826, 5.925, 19.621], [3.755, -0.08, 18.109], [3.787, 0.771, 21.808], [8.372, 9.531, 20.039], [3.718, 5.613, 19.624], [5.53, 3.165, 23.823], [7.653, 7.582, 20.098], [5.475, 7.934, 13.331], [10.788, 3.49, 22.009], [9.028, 0.728, 23.765], [3.0, 4.152, 15.448], [2.041, 5.978, 23.772], [2.034, 9.857, 22.294], [7.376, 6.162, 18.735], [3.789, 6.021, 21.815], [3.783, 8.746, 22.013], [10.784, 6.017, 21.818], [9.037, 5.977, 23.773], [1.822, 4.579, 20.278], [7.315, 0.643, 19.567], [7.283, 0.768, 21.809], [5.536, 8.415, 23.821], [7.286, 7.269, 23.4], [2.04, 9.9, 20.072], [9.141, 4.598, 20.24], [10.785, 7.273, 23.397], [4.674, 7.323, 19.335], [5.562, -0.413, 20.213], [7.283, 2.02, 23.393], [9.037, 4.607, 22.3], [5.535, 5.974, 23.777], [3.422, 1.353, 14.587], [10.821, 0.764, 18.916], [1.582, 9.088, 14.714], [3.604, 10.046, 15.688], [7.664, 0.515, 17.591], [7.368, 7.558, 13.737], [7.578, 9.396, 11.234], [1.11, -0.344, 19.017], [3.12, 4.638, 11.784], [5.662, 1.479, 14.051], [5.859, 2.14, 19.393], [5.68, 0.564, 16.212], [7.671, 1.718, 15.554], [6.954, 0.904, 16.425], [9.636, 3.643, 13.576], [9.314, 2.178, 17.168], [0.774, 4.564, 12.533], [11.003, 7.832, 16.383], [3.327, 7.896, 16.836], [9.465, 7.287, 20.08], [8.59, 7.542, 16.169], [2.546, 3.014, 13.622]]}, "run_times": ["melt and quench of 2 cells with the learned potential PET-MAD, 64 runs (164 atoms): 2,567 to 9,556 s each on 4 vCPUs (AMD EPYC, Intel Xeon).", "r²SCAN relaxation in VASP, 128 runs (164 atoms): 756 to 5,720 s each on 16 vCPUs (AMD EPYC, Intel Xeon).", "HSE06 single point in VASP, 4 runs (164 atoms): 1,456 to 2,248 s each on 16 vCPUs (AMD EPYC, Intel Xeon)."]}